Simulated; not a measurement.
{"formula": "Bi2OS2", "space_group": "P4/nmm", "property": "point defect", "of": {"defect": "Pb on Bi's site", "site": ["Bi", "2c", 0.25, 0.25, 0.6331]}, "method": {"name": "HSE06 supercell at one k-point, with the atoms held where r²SCAN+rVV10 left them after a search in PBEsol, and corrected for its size", "program": "VASP 6.6.1, with our DFT code for the band gap and the permittivities, our DFT code for the step to the valence-band top, and pydefect 0.10.1 for the correction", "known_error": "Only two deep acceptors' levels were checked, which were 0.06 and 0.13 eV deeper than measured; it binds localised holes less deeply than our study in r²SCAN, by up to 2 eV in the widest gaps. Any check of this hybrid's levels against measurement, here or in the notes, used r²SCAN's step from the supercell's highest filled level to the valence-band top. None was repeated with the hybrid's own step, which is used here. That step is calculated in our DFT code, and is taken to be the same in VASP."}, "notes": ["Spin–orbit coupling is left out, and could move a level in the 6p shell of Pb by half an eV or more, though hardly one in its 6s shell.", "Only the nearest neighbours are listed, so longer bonds may be left out.", "The remaining notes are on the crystal's structure and ground state.", "The ground state's two gaps alone don't show whether spin–orbit coupling has inverted the bands.", "Without spin–orbit coupling, the gap in r²SCAN+rVV10 of a compound of Pb, Bi or Po can be far wider than the real one, as it is in PbTe and Bi₂Te₃.", "With spin–orbit coupling a gap in r²SCAN+rVV10 is usually too narrow, unless the bands are inverted, so it needn't be nearer the real one than the gap without."], "values": {"host_band_gap_eV": 1.28, "stable_charges": [0, -1], "further_charges_may_be_stable": true, "transition_levels": [{"charges": "0/-1", "above_valence_band_eV": 0.02, "below_conduction_band_eV": 1.26}]}, "structure": {"origin_choice": 2, "cell": {"a": 3.948, "c": 13.913}, "sites": [["Bi", "2c", 0.25, 0.25, 0.0898], ["Bi", "2c", 0.25, 0.25, 0.6331], ["O", "2a", 0.75, 0.25, 0], ["S", "2c", 0.25, 0.25, 0.3924], ["S", "2c", 0.25, 0.25, 0.8129]], "relaxed_in": "r²SCAN+rVV10", "starting_structure": "a calculated one from the Materials Project"}, "ground_state": {"method": "r²SCAN+rVV10", "program": "our DFT code", "energy_above_hull_meV_per_atom": 0, "magnetic_order": "none"}, "notes_on_the_results": {"notes": ["Charges from +1 to −1 were calculated, in a supercell of 80 atoms whose images lie 11.2 Å apart. There, at one mean-value k-point, away from Γ, VASP relaxed seven defect structures with PBEsol, and then, with r²SCAN+rVV10, the best at each charge that the defect held. A relaxation stops, often at its first step in the second functional, once it is predicted to gain under 4 meV more in the first or 8 meV in the second, and that gain is counted. One that runs out of steps may have up to 50 meV left. The size correction (after Kumagai and Oba) uses a static permittivity of 27 to over 200 by axis. Of two sites it is on the one that is lowest at a charge of −1, by 0.42 eV in PBEsol. Its other charges were started only there, and on another site its levels may differ.", "VASP then ran HSE06 on four of the defect's structures and on the perfect cell, with the atoms held. Those are the states that were stable in r²SCAN or might become so, and the hybrid hasn't tested any other charge. The valence-band top is the perfect cell's highest level, moved by HSE06's own step from its k-point to the true top, and the gap of 1.3 eV is HSE06's by our DFT code. These values leave out spin–orbit coupling, which narrows the ground state's gap by 0.59 eV. The step from the perfect cell's highest filled level to the valence-band top is 0.41 eV, by two HSE06 runs in our DFT code on r²SCAN+rVV10's structures: the perfect supercell at its one k-point, and the crystal's own cell on a k-mesh. Having only one k-point shifts that level, usually downwards through the exact exchange, and counting the step from it cancels that error.", "As the Fermi level rises through the gap, the defect's charge goes from 0 to −1. (0/−1) lies 0.02 eV above the valence-band top and 1.26 eV below the conduction-band bottom. No positive state was found to be stable in the gap (but no starting structure put a second hole into the first one's distortion).", "Counting from the valence-band top, the study from r²SCAN+rVV10's energies, in the same gap, has (0/−1) at 0.02 eV. That study's energy at a charge of 0 isn't plain r²SCAN's, whose self-interaction tends to spread a carrier. The trapped hole's energy is taken from its orbital, as calculated in the same structure without that carrier. That study's figures are by VASP.", "At a charge of −1, it has 5 S at 2.63 to 2.87 Å, where Bi had 5 S at 2.50 to 2.81 Å. At a charge of 0, with one unpaired electron and 68% of the atoms' spin on one Pb and five S, it has 5 S at 2.57 to 2.85 Å, where Bi had 5 S at 2.50 to 2.81 Å."]}, "run_times": {"this_property": ["Our DFT code, r²SCAN single point, 2 runs (10 atoms): 5 s (50 k-points) and 6 s (196 k-points) on 4 vCPUs.", "Our DFT code, r²SCAN single point with band energies, 7 runs (10 atoms): from 5 s (50 k-points, bands at 7 k-points) to 9 s (50 k-points, bands at 10 k-points) on 4 vCPUs, summing to 52 s.", "Our DFT code, HSE06 single point with band energies (10 atoms, 98 k-points, bands at 2 k-points): 31 s on 16 vCPUs (AMD EPYC).", "Our DFT code, r²SCAN DFPT Γ-point phonons, permittivity and Born charges with their ground state (10 atoms, 128 k-points, 672-point k-mesh for the field's response in a reduced basis): 4.5 min on 16 vCPUs (AMD EPYC).", "Our DFT code, r²SCAN DFPT Γ-point phonons with their ground state (10 atoms, 400 k-points): 4.0 min on 16 vCPUs (AMD EPYC).", "pydefect, finite-size charge corrections, 15 runs: 2 to 4 s each on 4 vCPUs, summing to 52 s.", "Our DFT code, HSE06 single point of the perfect supercell for the step to the valence-band top (80 atoms, 1 k-point): 51 s on 16 vCPUs (Intel Xeon).", "Our DFT code, HSE06 single point with band edges for the step to the valence-band top (10 atoms, 98 k-points): 49 s on 16 vCPUs (Intel Xeon).", "Its runs, timed or not, include those on the perfect crystal, and the semilocal search for the defect's structures."]}}